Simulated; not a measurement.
{"formula": "Lu2Se3", "space_group": "Fddd", "property": "lattice thermal conductivity", "of": {"temperature_K": 600}, "method": {"name": "the phonons' Boltzmann equation with three-phonon, four-phonon and isotope scattering, and wave-like tunnelling between branches, on forces from r²SCAN+rVV10", "program": "The DFT code, phono3py 4.13 and FourPhonon 1.3, with our own scripts for the force constants", "known_error": "In our test of r²SCAN near 300 K on 44 crystals that are bonded in three dimensions, it lay typically 13% above single crystals' measured values and 50% above polycrystals', and one in ten was off by a factor of 2."}, "notes": ["The conductivity is a mean over directions, for the perfect lattice as it is at 0 K, whether or not that survives to this temperature.", "The force constants were fitted to the forces in 70 randomly displaced supercells, with Born charges found by perturbation theory with r²SCAN.", "The strongest bonds set the cubic forces' share, which says little of a loosely held atom.", "The carriers' medians are weighted by the heat that each mode carries, and that of the free path needn't be the product of the other two. These medians follow whichever modes still carry the heat, so more scattering can raise them.", "Branches are counted from the lowest at each wavevector.", "The phonons' mesh has 300 wavevectors, and a listed mode's share of the heat is that of all its equivalent wavevectors together. The modes nearest Γ also stand for the longer waves that the mesh misses, so their shares, and those of the lowest frequencies, depend on the mesh.", "Tunnelling between branches is in the conductivity, and is left out of the shares of the heat and of the medians.", "An element's sites are numbered in the order in which the structure lists them.", "Wavevectors q are in the reciprocal axes of the conventional cell.", "The remaining notes are on the crystal's structure and ground state.", "The gap in r²SCAN+rVV10 is typically 20 to 30% too narrow, by our tests."], "caution": "The crystal's structure or ground state is in some doubt; see the notes after the results.", "values": {"conductivity_W_per_m_K": 1.6, "conductivity_by_axis_W_per_m_K": {"a": 1.6, "b": 1.6, "c": 1.6}, "isotopically_pure_conductivity_W_per_m_K": 1.6, "conductivity_in_100_nm_grains_W_per_m_K": 1.1, "conductivity_by_axis_within_one_100_nm_grain_W_per_m_K": {"a": 1.1, "b": 1.1, "c": 1.1}, "frequency_below_which_heat_is_carried_in_100_nm_grains_cm-1": {"50%": 38, "90%": 87}, "percent_of_heat_by_the_lowest_three_branches_in_100_nm_grains": 58, "lattice_thermal_diffusivity_mm2_per_s": 1.0, "isochoric_heat_capacity_MJ_per_m3_K": 1.55, "heat_carriers": {"median_free_path_nm": 31, "median_speed_km_per_s": 1.8, "median_lifetime_ps": 14, "percent_of_heat_capacity_that_carries_half_the_heat": 0.66}, "frequency_below_which_heat_is_carried_cm-1": {"50%": 34, "90%": 74}, "percent_of_heat_by_frequency_cm-1": {"0 to 10": 4, "10 to 20": 23, "20 to 30": 19, "30 to 40": 21, "40 to 50": 12, "50 to 60": 8, "60 to 70": 4, "70 to 80": 2, "80 to 90": 2, "90 to 100": 2, "over 100": 4}, "percent_of_heat_by_branch": {"1": 30, "2": 19, "3": 20, "4": 8, "5": 8, "6": 2, "7 to 60": 14}, "modes_that_carry_the_most_heat": [{"branch": 2, "at": "q = (0, 1/5, 0)", "equivalent_wavevectors": 2, "frequency_cm-1": 12, "speed_km_per_s": 1.9, "lifetime_ps": 160, "percent_of_heat": 3.7}, {"branch": 1, "at": "q = (0, 0, 1/3)", "equivalent_wavevectors": 2, "frequency_cm-1": 9, "speed_km_per_s": 1.9, "lifetime_ps": 240, "percent_of_heat": 3.7}, {"branch": 1, "at": "q = (0, 1/5, 0)", "equivalent_wavevectors": 2, "frequency_cm-1": 12, "speed_km_per_s": 1.9, "lifetime_ps": 160, "percent_of_heat": 3.5}, {"branch": 1, "at": "q = (1/5, 0, 1/3)", "equivalent_wavevectors": 4, "frequency_cm-1": 19, "speed_km_per_s": 1.8, "lifetime_ps": 74, "percent_of_heat": 3.4}, {"branch": 1, "at": "q = (1/5, 0, 0)", "equivalent_wavevectors": 2, "frequency_cm-1": 17, "speed_km_per_s": 1.9, "lifetime_ps": 97, "percent_of_heat": 3.2}, {"branch": 3, "at": "q = (1/5, 1/5, 0)", "equivalent_wavevectors": 4, "frequency_cm-1": 34, "speed_km_per_s": 3.0, "lifetime_ps": 25, "percent_of_heat": 2.9}, {"branch": 3, "at": "q = (0, 0, 1/3)", "equivalent_wavevectors": 2, "frequency_cm-1": 18, "speed_km_per_s": 3.7, "lifetime_ps": 48, "percent_of_heat": 2.8}, {"branch": 3, "at": "q = (1/5, 1/5, 1/3)", "equivalent_wavevectors": 8, "frequency_cm-1": 38, "speed_km_per_s": 3.0, "lifetime_ps": 14, "percent_of_heat": 2.7}], "heat_capacity_weighted_anharmonic_linewidth_percent_of_frequency": 2.4, "cubic_forces_at_classical_thermal_displacements_percent_of_harmonic": 25, "four_phonon_percent_of_heat_carrying_phonons_scattering": 8, "tunnelling_percent_of_conductivity": 12}, "structure": {"origin_choice": 2, "cell": {"a": 7.962, "b": 11.194, "c": 23.798}, "sites": [["Lu", "16g", 0.125, 0.125, 0.0413], ["Lu", "16g", 0.125, 0.125, 0.3771], ["Se", "16e", 0.3709, 0.125, 0.125], ["Se", "32h", 0.1198, 0.3734, 0.2068]], "relaxed_in": "r²SCAN+rVV10", "starting_structure": "a calculated one from the Materials Project"}, "ground_state": {"method": "r²SCAN+rVV10", "program": "dft", "energy_above_hull_meV_per_atom": 0, "magnetic_order": "none"}, "notes_on_the_results": {"notes": ["The conductivity would be 8% higher without four-phonon scattering, and 4% higher in the relaxation-time approximation.", "Our own correction for the longest sound waves, which phono3py's mesh samples poorly, gives 14% of the conductivity.", "The grains' walls are taken to scatter every phonon. The conductivity in grains includes 0.19 W/(m K) of tunnelling, which was calculated again with the walls' scattering added to the modes' widths. The values by axis within one grain include tunnelling.", "Tunnelling isn't calculated again for the mean values without four-phonon scattering and with one isotope of each element, but is held at 0.19 W/(m K).", "By the fitted force constants, the lowest optical mode at Γ is 40 cm⁻¹, moving the atoms mostly along b, with 72% of its kinetic energy on Lu (50% on Lu2 and 21% on Lu1) and 28% on Se (15% on Se1 and 13% on Se2); and the lowest mode of the waves that double the cell, at the zone-boundary point q = (0, 0, 1), is 26 cm⁻¹, moving the atoms mostly along b, with 63% of its kinetic energy on Lu (35% on Lu2 and 28% on Lu1) and 37% on Se (23% on Se2 and 14% on Se1). Under 40 cm⁻¹ the fit can be off by tens of cm⁻¹, and can hide a weak instability. A mode can be low because its atoms are heavy, so these shares needn't show which atom is held most loosely.", "A separate calculation of its harmonic spectrum, by frozen waves, found no imaginary mode at its own wavevectors.", "The remaining notes are on the crystal's structure and ground state.", "Learned potentials relaxed some other structures of this formula and put them higher, and DFT didn't calculate them, so one may still be lower."]}, "run_times": {"this_property": ["Drawing of randomly displaced supercells: 1 s on 4 vCPUs (Intel Xeon).", "r²SCAN+rVV10 single point, 74 runs: from 24 s (60 atoms, 4 k-points) to 2.7 min (100 atoms, 2×2×2 k-mesh) on 16 vCPUs, summing to 91 min.", "r²SCAN DFPT permittivity and Born charges with their ground state (20 atoms, 32 k-points, further k-points of its own for the field's response): 4.2 min on 16 vCPUs (Intel Xeon).", "phono3py and FourPhonon, phonon Boltzmann transport with three-phonon scattering and randomly sampled four-phonon processes, after a fit of force constants to given forces (20 atoms, 300 three-phonon q-points): 4.2 min on 16 vCPUs (AMD EPYC).", "Together these used 26 vCPU-hours."]}}